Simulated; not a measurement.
{"formula": "Li3AlF6", "space_group": "Pna2_1", "property": "Pockels effect", "method": {"name": "r²SCAN perturbation theory for χ⁽²⁾, the Raman tensors, the Born charges and the vibrations at Γ, in a clamped cell at 0 K and at low optical frequency", "program": "The DFT code, with our own scripts for combining those by Veithen, Gonze and Ghosez's formula", "known_error": "In our tests on ten bulk crystals with gaps over 1.5 eV in r²SCAN, a main entry was typically 16% from the measured one and 0.6 to 1.3 times it, but three or four times off against films of AlN and GaN, and other entries were rougher."}, "notes": ["r is in Voigt's notation, with x, y and z along a, b and c. Symmetry gives the entries that aren't listed, and all change sign in the inverted crystal.", "Each largest value is over all polarisations of the light and directions of the field. The field's sense, which isn't given, is the one that makes r positive, and its parts' signs follow that.", "A field E changes the refractive index n by −n³rE/2.", "A direction in square brackets is a lattice vector's.", "The remaining notes are on the crystal's structure and ground state.", "The gap of a halide in r²SCAN is typically 25 to 35% too narrow, by our tests."], "values": {"largest_r_pm_per_V": 0.24, "largest_n3r_pm_per_V": 0.65, "largest_n3r_over_the_permittivity_along_the_field_pm_per_V": 0.09, "of_the_largest_r": {"light_polarised": "along [011]", "field": "at θ = 39° from z and φ = 90° from x", "electrons_part_pm_per_V": 0.02, "ions_part_pm_per_V": 0.22, "clamped_permittivity_along_the_field": 7.37}, "r_pm_per_V": {"r23": -0.23, "r42": -0.17, "r33": -0.06, "r13": -0.04, "r51": 0.03}, "electrons_parts_pm_per_V": {"r23": -0.02, "r42": -0.02, "r33": 0.0, "r13": 0.0, "r51": 0.0}, "ions_parts_pm_per_V": {"r23": -0.21, "r42": -0.16, "r33": -0.06, "r13": -0.05, "r51": 0.03}, "refractive_indices_for_light_polarised": {"along a": 1.385, "along b": 1.391, "along c": 1.394}}, "measured": ["Measured: refractive index 1.3714."], "structure": {"cell": {"a": 9.433, "b": 8.188, "c": 4.853}, "sites": [["Li", "4a", 0.1041, 0.0474, 0], ["Li", "4a", 0.1253, 0.6452, 0.4892], ["Li", "4a", 0.1464, 0.4517, 0.994], ["Al", "4a", 0.1285, 0.2597, 0.496], ["F", "4a", 0.0127, 0.4101, 0.6645], ["F", "4a", 0.0241, 0.257, 0.1847], ["F", "4a", 0.0279, 0.0971, 0.6445], ["F", "4a", 0.2255, 0.4334, 0.356], ["F", "4a", 0.237, 0.2659, 0.8009], ["F", "4a", 0.2458, 0.1173, 0.3221]], "relaxed_in": "r²SCAN", "starting_structure": "a calculated one from the Materials Project"}, "ground_state": {"method": "r²SCAN", "program": "dft", "energy_above_hull_meV_per_atom": 0, "magnetic_order": "none"}, "notes_on_the_results": {"notes": ["The electrons' response keeps r²SCAN's own gap, which is about 9.3 eV on its k-mesh, though a mesh can miss the band edges. The cell is clamped, as above its acoustic resonances, so the part that a piezoelectric strain adds is left out.", "The product n³r is largest for about the same light and field as r.", "The ratio of n³r to the clamped permittivity along the field is largest for about the same light and field as r."]}, "run_times": {"this_property": ["r²SCAN DFPT Raman tensors and χ⁽²⁾ with their ground state (40 atoms, 16 k-points, 36-point k-mesh for the density and further k-points of its own for the field's response): 82 s on 16 vCPUs (Intel Xeon).", "r²SCAN DFPT Γ-point phonons, permittivity and Born charges with their ground state (40 atoms, 45 k-points, further k-points of its own for the field's response): 2.6 min on 16 vCPUs (AMD EPYC).", "Together these used 63 vCPU-minutes."]}}